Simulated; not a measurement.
{"formula": "Sc3Pt", "space_group": "Cmcm", "property": "plasma frequency and Fermi velocity", "method": {"name": "r²SCAN", "program": "The DFT code and BoltzTraP2 26.3.1", "known_error": "In our tests on 28 metals, its plasma frequencies missed the measured ones by 13% in the median and were mostly too high, most of all in the magnets Fe and FeSn, at 1.7 and 2.6 times the measured."}, "notes": ["BoltzTraP2 interpolated the bands from 551 irreducible k-points. The sums over the Fermi surface are at 300 K, without spin–orbit coupling. The plasma frequency is Drude's, unscreened. All electrons are taken to have one mean free path λ, which isn't calculated. Correlations that make electrons heavier are left out.", "These are the figures of the magnetic order that is given, and can change much with that order."], "caution": "The crystal's structure or ground state is in some doubt; see the notes after the results.", "structure": {"cell": {"a": 3.466, "b": 11.53, "c": 8.731}, "sites": [["Sc", "4c", 0, 0.0618, 0.25], ["Sc", "8f", 0, 0.3627, 0.061], ["Pt", "4c", 0, 0.7512, 0.25]], "relaxed_in": "r²SCAN", "starting_structure": "a calculated one from the Alexandria database"}, "values": {"plasma_frequency_eV": 2.2, "rms_fermi_velocity_1e5_m_per_s": 2.19, "resistivity_times_mean_free_path_1e-16_ohm_m2": 24.5, "lowest_plasma_frequency_eV": 1.16, "highest_plasma_frequency_eV": 2.63, "resistivity_times_mean_free_path_along_best_axis_1e-16_ohm_m2": 18.0, "resistivity_times_mean_free_path_along_worst_axis_1e-16_ohm_m2": 73.2, "spin_polarisation_of_current_percent": 8}, "ground_state": {"method": "r²SCAN", "program": "dft", "energy_above_hull_meV_per_atom": 52, "magnetic_order": "ferromagnetic", "kind_of_order_is_decided_in_this_method": false}, "notes_on_the_results": {"notes": ["The plasma frequency is 2.63 eV along a, 2.51 along c and 1.16 along b, with a root mean square of 2.20.", "The resistivity times λ is 18.0 × 10⁻¹⁶ Ω m² along a, 18.8 along c and 73.2 along b, with a harmonic mean of 24.5.", "The mean plasma frequency is 1.62 eV for the majority spin and 1.49 eV for the minority spin, which add in squares. In these sums the two spins have 0.50 and 0.35 states per eV and atom, with root-mean-square velocities of 2.10 and 2.31 × 10⁵ m/s. With one relaxation time, the current's spin polarisation is 8%, in favour of the majority spin.", "The remaining notes are on the crystal's structure and ground state.", "Another structure of this formula, one built by analogy with a form of Lu₃Pt, in space group Pnma, lies 29 meV per atom below the crystal.", "The magnetic order is undecided, since the lowest states are too close to rank with confidence. DFT often gives a metal weak moments that the real one lacks, so this one's may not be real."]}, "run_times": {"this_property": ["r²SCAN single point with band energies, 5 runs (8 atoms, 600 k-points, spin-polarised): from 15 s (bands at 320 k-points) to 34 s (bands at 220 k-points) on 16 vCPUs, summing to 1.8 min.", "BoltzTraP2, band interpolation and Boltzmann transport, 3 runs (8 atoms, 16 bands): from 3 s (88 irreducible k-points) to 5 s (551 irreducible k-points) on 4 vCPUs (Intel Xeon), summing to 11 s.", "Together these used 30 vCPU-minutes."]}}